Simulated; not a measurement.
{"solid": "Ru4Si3", "about": "A crystal that was tested as a rival to conductors in their atomic layer deposition. It may be unstable, or no solid at these temperatures. It was relaxed from a database's structure, with no shaking. No other forms were searched, so this needn't be the lowest or the usual one.", "method": "Plane-wave PAW DFT, with no Hubbard U or spin–orbit coupling. rev-vdW-DF2 made the structures, and the other functionals are single points on those. Each energy had a search for lower electronic states, and is extrapolated to no smearing. optB88-vdW is close kin to rev-vdW-DF2, so their agreement shows little, and RPBE has no dispersion, which leaves layered and molecular crystals strained or unbound. Every functional's thermal terms come from rev-vdW-DF2's harmonic phonons (by phonopy), at a fixed volume, with no electronic, magnetic or configurational entropy. Melting, sublimation and other changes of phase are ignored.", "lab_check": "Against 26 measured enthalpies of formation of silicides and aluminides, the mean absolute error was 0.032 eV an atom (5.9% of the mean size) in rev-vdW-DF2, 0.046 (8.6%) in r²SCAN+rVV10, 0.049 (9.1%) in optB88-vdW and 0.026 (4.8%) in RPBE. In rev-vdW-DF2, 226 differences between them of over 0.1 eV an atom (0.29 on average) were 15% off, and 100% had the right sign. So rev-vdW-DF2 met our pass mark (0.07 eV an atom and 15%, with differences under 50% off and 85% right in sign). Other solids weren't checked.", "formation_in_eV_an_atom": {"from": "solid Ru and solid Si", "static_energy": {"rev-vdW-DF2": -0.489, "r²SCAN+rVV10": -0.562, "optB88-vdW": -0.414, "RPBE": -0.515}, "agreement_on_that": "The methods agree on the sign, and range over 0.15 eV an atom, or 30% of their mean.", "enthalpy_at_298_K": {"rev-vdW-DF2": -0.491, "r²SCAN+rVV10": -0.564, "optB88-vdW": -0.416, "RPBE": -0.517}, "free_energy_at_200_°C": {"rev-vdW-DF2": -0.499, "r²SCAN+rVV10": -0.572, "optB88-vdW": -0.424, "RPBE": -0.525}, "free_energy_at_300_°C": {"rev-vdW-DF2": -0.501, "r²SCAN+rVV10": -0.574, "optB88-vdW": -0.426, "RPBE": -0.527}, "free_energy_at_400_°C": {"rev-vdW-DF2": -0.503, "r²SCAN+rVV10": -0.576, "optB88-vdW": -0.428, "RPBE": -0.529}}, "in_rev-vdW-DF2": {"space_group": "Pnma (62)", "volume_in_Å³_an_atom": 12.91, "shortest_distances_in_Å": {"Ru–Ru": 2.651, "Ru–Si": 2.399, "Si–Si": 2.795}, "structure": {"cell": {"a_Å": 5.212, "b_Å": 4.013, "c_Å": 17.28, "alpha": 90.0, "beta": 90.0, "gamma": 90.0}, "fractional_positions": "Si 0.9995 0.7500 0.6037; Si 0.0005 0.2500 0.3963; Si 0.4995 0.7500 0.8963; Si 0.5005 0.2500 0.1037; Si 0.8513 0.7500 0.0341; Si 0.1487 0.2500 0.9659; Si 0.3513 0.7500 0.4659; Si 0.6487 0.2500 0.5341; Si 0.6175 0.7500 0.3082; Si 0.3825 0.2500 0.6918; Si 0.1175 0.7500 0.1918; Si 0.8825 0.2500 0.8082; Ru 0.6554 0.7500 0.7641; Ru 0.3446 0.2500 0.2359; Ru 0.1554 0.7500 0.7359; Ru 0.8446 0.2500 0.2641; Ru 0.9900 0.7500 0.8926; Ru 0.0100 0.2500 0.1074; Ru 0.4900 0.7500 0.6074; Ru 0.5100 0.2500 0.3926; Ru 0.8257 0.7500 0.4716; Ru 0.1743 0.2500 0.5284; Ru 0.3257 0.7500 0.0284; Ru 0.6743 0.2500 0.9716; Ru 0.6571 0.7500 0.1634; Ru 0.3429 0.2500 0.8366; Ru 0.1571 0.7500 0.3366; Ru 0.8429 0.2500 0.6634"}, "phonons": {"atoms_in_the_supercell": 112, "highest_in_cm⁻¹_with_no_LO–TO_splitting": 408, "zero_point_energy_in_eV_an_atom": 0.043, "entropy_at_298_K_in_J/K_a_mole_of_formula_units": 182.4}}, "run_times": ["rev-vdW-DF2 relaxation of a crystal (28 atoms): 28 s on 16 vCPUs (AMD EPYC).", "rev-vdW-DF2 single point, with a search for lower electronic states (28 atoms): 40 s on 16 vCPUs (AMD EPYC).", "r²SCAN+rVV10 single point, with a search for lower electronic states (28 atoms): 71 s on 16 vCPUs (AMD EPYC).", "optB88-vdW single point, with a search for lower electronic states (28 atoms): 64 s on 16 vCPUs (AMD EPYC).", "RPBE single point, with a search for lower electronic states (28 atoms): 43 s on 16 vCPUs (AMD EPYC).", "rev-vdW-DF2 forces for phonopy's finite displacements, in the DFT code (112 atoms): 862 s on 16 vCPUs (AMD EPYC)."]}